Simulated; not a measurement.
{"step": "Si2Cl6* → 2 SiCl3*", "covered_by": "Si*, 18 in the cell, or 15.6 a nm²", "face": "NiSi₂(111)", "about": "Part of a network of reactions for the thermal atomic layer deposition of NiSi2 on itself. The slab was cut from the crystal at rev-vdW-DF2's lattice (a = 5.437 Å), and is 10.9 Å thick, with its lowest 50% of atoms held and Si outermost. In rev-vdW-DF2 it had the lowest surface energy of 18 endings of 9 low-index faces that aren't polar, each in its smallest cell, at chemical potentials midway between those of the film's equilibria with its two neighbouring solids. In rev-vdW-DF2's tests of this slab with Cl, CO and an adatom, a finer k-mesh than the energies' moved an energy of adsorption by up to 0.02 eV (2.5%), a wider cell (where the site was the same) by 0.009 eV (1.1%), and more held layers by 0.01 eV (1.2%), where the percentages are of those energies' mean size.", "method": "Plane-wave PAW DFT in our DFT code. rev-vdW-DF2 made the structures and vibrations, from starts that learned potentials proposed, and r²SCAN+rVV10, optB88-vdW and RPBE are single points on those structures. optB88-vdW is close kin to rev-vdW-DF2, so their agreement shows little. RPBE has no dispersion, so it binds large fragments too weakly, to the slab and to each other. A star marks what is adsorbed. Energies are electronic, with no zero-point energy unless they say so. PET-MAD ran with D3 dispersion. The slab is Ni36Si72, with its lowest 54 atoms held, in a cell of 1.15 nm² by 32.5 Å, with a dipole correction. Its k-mesh is 2×2 shifted for structures and 3×3 shifted for energies, which are extrapolated from a Gaussian smearing of 0.2 eV. Each energy had a search for lower electronic states. rev-vdW-DF2's also tested for a magnet, and the other methods have spin only where it found one. In a bond or a structure the slab's atoms are marked (s) and the layer's (l), and z is from the slab's highest atom under the layer alone. Atoms count as bonded within 1.22 times the sum of their covalent radii plus 0.1 Å, and hollows of different stacking aren't told apart. Wavenumbers are with the slab held still, so by the reduced mass the stretch of a bond to one of its atoms is too low, by up to about half where that atom is much the lighter. The layer is held still too, so the stretch of a heavy atom's bond to one of its light atoms can be several times too low. The layer serves as the surface. Its atoms stay near their places in the lowest arrangement found in which all touch the slab, and none of the slab's moves by over about 1.8 Å. Each energy is taken against that layer alone. Whatever the equation names is added to the whole layer. Whether such a layer would form, or last at a process's temperature, isn't tested here. Each reactant and product is at its lowest found, in a cell of its own with the whole layer. But Si2Cl6* was sought by landing the free molecule, so a lower form may lie behind a barrier. A path may pass through such a form, and the values still count from the given one.", "the_layer_alone_in_rev-vdW-DF2": {"copies_by_their_bonds": {"Si to 1 Ni and 3 Si": 9, "Si to 1 Si": 9}, "contacts_of_bonding_length_between_copies": {"Si–Si": 27}}, "search": "The learned potential PET-MAD began 18 scans and 40 guesses with the bonds half made, and refined the lowest. DFT tried 2 of its lowest paths, and a lower one may exist. Moves between sites are taken to be faster than the step.", "known_errors": ["Against 15 barriers of small molecules on Ru, Rh, Ir and NiAl, derived from measurements (three are those of functionals that match molecular beams, one of them RPBE), the mean absolute error was 0.41 eV (46% of the mean size) in rev-vdW-DF2, 0.50 (55%) in r²SCAN+rVV10, 0.35 (39%) in optB88-vdW and 0.16 (18%) in RPBE. On average rev-vdW-DF2 put the 7 from the gas 0.56 eV (77%) too low, the 5 splittings on the surface 0.29 eV (31%) too low and the 3 recombinations 0.28 eV (22%) too high. In rev-vdW-DF2, 29 differences between them of over 0.2 eV (0.87 on average) were 58% off, and 86% had the right sign. So rev-vdW-DF2 missed our pass mark (0.2 eV and 25%, with differences under 50% off and 85% right in sign). RPBE met it. Trends between faces are barely tested. No measured case had a halogen, a precursor or a large ligand, or was on Mo or a silicide.", "That check is of clean faces. Among spectators only two values were checked, water's binding among O on Ru and CO's barrier to burning among O on Rh (with 0.44 of a layer, against the measured 0.5), and the mean absolute error was 0.18 eV (20% of the mean size) in rev-vdW-DF2, 0.33 (37%) in r²SCAN+rVV10, 0.18 (21%) in optB88-vdW and 0.27 (30%) in RPBE. These are too few for a pass.", "A lower arrangement may exist. A fragment that is no step's reactant has seldom had such a start.", "Of 161 random states and tops on covered faces, a search twice as long from another seed found one lower by over 0.1 eV for 29 (18%), by 1.12 eV at most, and only a higher one for 25. It found one for 1 of the 2 that had none.", "In 14 random cases with no spin in the narrower cells, VASP's r²SCAN+rVV10 gave the saddles' heights over their two ends within 0.008 eV of this program's on average (1.0% of their mean size), and 0.04 eV at worst."], "outcome": "On the lowest proposed path DFT couldn't converge this step's saddle, so the barrier is only an estimate, which may be too high or too low. The top is no stationary point: DFT relaxed it with its reacting coordinates held where PET-MAD's path was highest, and with springs on any other bond within the adsorbate that was about to part. Its distances from the slab were held too, as a first relaxation slid away from that point or was otherwise unsound. ", "in_rev-vdW-DF2": {"apart": {"Si2Cl6*": "no bond to the slab"}, "at_the_top": {"bonds_to_the_slab_Å": {"Cl6–Si(l)": [2.67]}, "own_bonds_Å": {"Cl1–Si2": 2.23, "Si2–Cl3": 2.17, "Si2–Cl4": 2.23, "Si5–Cl6": 2.3, "Si5–Cl7": 2.2, "Si5–Cl8": 2.1}, "bader_charge_e": -1.08, "bader_charges_e": {"Cl1": -0.7, "Si2": 1.53, "Cl3": -0.71, "Cl4": -0.71, "Si5": 1.57, "Cl6": -0.66, "Cl7": -0.69, "Cl8": -0.71}, "work_function_eV": {"the_layer_alone": 4.77, "with_it": 5.77}, "wavenumbers_cm-1": "61i 8i 11 14 22 28 40 51 59 64 81 90 120 128 139 153 185 192 237 283 331 338 376 476", "structure_Å": "Cl1 0.00 0.00 4.95; Si2 -1.37 -1.22 6.23; Cl3 -3.18 -0.10 5.79; Cl4 -1.84 -2.91 4.86; Si5 1.42 -3.27 6.37; Cl6 2.84 -2.25 4.88; Cl7 1.06 -5.13 5.24; Cl8 2.79 -3.93 7.81; Si(l) 4.00 -1.79 2.52"}}, "notes": ["Si2Cl6* is taken as it lands from the gas, with no full bond from its Si to the slab. A form with one may be much lower, and may be the one in which it lands on another face.", "The clean face's top is no saddle.", "Past the top further bonds part, to give SiCl3* + SiCl2* + Cl*, so the path doesn't end at the equation's products.", "The two faces' tops are bound in unlike ways, so their difference includes a change of path.", "In RPBE the reactant lies above the free molecule at this structure, so barriers and rates from that state mean little there."], "run_times": ["a search for a fragment's layers with the learned potential PET-MAD (129 atoms): 3,088 s on 16 vCPUs (AMD EPYC).", "anneals by molecular dynamics, and relaxations with a learned potential, and not DFT (126 atoms): 99 s on one shared H100.", "relaxations with a learned potential, and not DFT (126 atoms): 1 s on one shared H100.", "rev-vdW-DF2 relaxation of a slab in our DFT code (126 atoms): 89 s on 16 vCPUs (AMD EPYC).", "rev-vdW-DF2 single point on a slab in our DFT code, with a search for lower electronic states, 4 runs (126 to 134 atoms): 61 to 539 s each on 16 vCPUs (AMD EPYC, Intel Xeon).", "a search for a fragment's poses with the learned potential PET-MAD (134 atoms): 942 s on 16 vCPUs (Intel Xeon).", "a search for a step's saddles with the learned potential PET-MAD (134 atoms): 4,179 s on 16 vCPUs (AMD EPYC).", "rev-vdW-DF2 search for a saddle and its ends in our DFT code, with the learned potential PET-MAD choosing the steps, 2 runs (134 atoms): 7,603 to 11,818 s each on 16 vCPUs (AMD EPYC, Intel Xeon).", "r²SCAN+rVV10 single point on a slab in our DFT code, with a search for lower electronic states, 2 runs (126 to 134 atoms): 257 to 807 s each on 16 vCPUs (AMD EPYC, Intel Xeon).", "optB88-vdW single point on a slab in our DFT code, with a search for lower electronic states, 2 runs (126 to 134 atoms): 93 to 178 s each on 16 vCPUs (Intel Xeon).", "RPBE single point on a slab in our DFT code, with a search for lower electronic states, 2 runs (126 to 134 atoms): 45 to 110 s each on 16 vCPUs (AMD EPYC, Intel Xeon).", "rev-vdW-DF2 relaxation of a held top in our DFT code, with the learned potential PET-MAD choosing the steps, 2 runs (134 atoms): 89 to 135 s each on 16 vCPUs (AMD EPYC, Intel Xeon).", "rev-vdW-DF2 force constants of an adsorbate by finite differences in our DFT code, 2 runs (134 atoms): 780 to 991 s each on 16 vCPUs (Intel Xeon)."]}